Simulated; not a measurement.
{"material": "amorphous SiO₂/largely crystalline HfO₂ with an oxide layer of Pb", "family": "dipole layers between amorphous silica and largely crystalline hafnia", "design": {"dopant": "Pb", "codopant": null, "share": 50}, "added_cations_1e14_per_cm2": {"Pb": 7.26}, "method": "Learned potentials made this structure. NEP89 quenched the two films, and PET-MAD relaxed them, and then, with every mass set to 25 u, melted the middle of the stack at 5000 K, held it at 3200 K for 4.5 ps, cooled it to 1400 K in 9 ps and then to 100 K, and relaxed it. r²SCAN at 500 eV (PAW, Γ point, dipole correction) then relaxed it for up to 12 steps, towards 0.12 eV/Å. Atoms tagged 0 stayed where the potentials put them, and those tagged 2 moved as one body. The undoped stacks' and crystalline oxides' values were calculated beforehand in the DFT code, with the same PAW files. A threshold shift is the vacuum step of a blank, which is the same stack with a layer of HfO₂, less this stack's.", "check_against_measurements": "This method missed its check: for six elements, differences between mean shifts were 0.32 V off, where 0.25 was allowed and predicting no change gives 0.44. That supports a large change's direction, and not its size. The other quantities are unchecked. No measured shift was compared for Pb.", "limits": "There is no silicon channel, gate metal or fixed charge, and the layer was put at the interface by hand. The potentials have no explicit long-range electrostatics. PET-MAD's energies favour large dipoles more than r²SCAN's do, so it probably exaggerates differences between layers. The slab's free faces can set its gap. The melt's height is fixed by an assumed volume for each oxide, which the added thickness mostly repeats.", "note": "This is one small glass. Its step scatters from glass to glass by 0.6 to 1.2 V, depending on the layer, so only the mean of many is a prediction. A state's shares are as the DFT code divides it among the atoms, and another division would give other shares.", "zero_of_the_shifts": "The blank only adds HfO₂ to HfO₂, which should shift nothing, yet its vacuum step lies 0.26 ± 0.05 V from that of the stack with no layer, for an unknown cause. So the zero of these shifts is unsure by about that much, and those from the blank were mostly more negative than the measured ones.", "threshold_shift_of_all_cells_V": {"mean": -0.876, "standard_error": 0.071, "cells": 128, "mean_from_the_stack_with_no_layer": -0.611}, "r2SCAN": {"vacuum_step_hafnia_less_silica_eV": -0.523, "slab_gap_eV": 2.836, "highest_filled_state_shares": {"O": 0.72, "Si": 0.01, "Hf": 0.02, "Pb": 0.26}, "lowest_empty_state_shares": {"O": 0.32, "Si": 0.02, "Hf": 0.0, "Pb": 0.66}, "threshold_shift_V": -0.753, "largest_force_left_eV_per_angstrom": 0.067, "dopants": {"Pb": {"effective_coordination_number": 2.64, "oxygen_bond_angstrom": 2.24, "share_of_its_oxygens_on_Si": 0.5, "share_of_its_oxygens_on_Hf": 0.5}}, "Si_O_Si_bridges": 44, "oxygens_on_one_Si": 8, "O_O_bonds": 0}, "structure_from_the_learned_potentials": {"cell_angstrom": [10.5, 10.5, 30.0], "elements": "O O O O O O Si O Si Si Si O O O O O Si Si Si O O O O O O Si Si Si O O O Si O O O O Si O O O O Si O O O O Si Si O O Si Si O O Si O O O O O Si Si Si Si O O O Si O O O Si O O Hf O O Hf Hf Hf O O O Hf O O O O Hf O O O Hf O O Hf O O O O Hf O Hf O O Hf O O O O O O Hf Hf Hf O Hf Hf O O O Hf Hf O Hf O O O Hf O Hf O O O O O O O O Hf Hf O O Hf Pb Pb O Pb Pb O O Pb O O Pb Pb O Pb O O", "tags": "0100011001001011101011011001110111101000011011110111000011000001101010102222111211211221221221212221112212222111221111111222111212112121212222111111111111111111", "positions_angstrom": [[2.609, 7.785, 8.407], [7.044, 5.078, 12.025], [5.663, 5.964, 8.624], [4.306, 8.141, 6.459], [8.296, 1.01, 6.295], [5.558, 7.384, 11.771], [7.837, 0.696, 11.453], [8.242, 5.737, 7.619], [5.286, 4.387, 8.558], [7.538, 3.642, 12.723], [10.488, 8.053, 6.573], [6.395, 3.799, 7.548], [3.925, 2.204, 11.997], [2.153, 3.563, 5.839], [5.176, 3.709, 10.038], [0.984, 9.596, 9.838], [2.196, 9.175, 13.783], [8.825, 5.439, 6.132], [1.25, 8.05, 9.293], [3.838, 4.085, 7.896], [4.26, 1.29, 9.693], [3.579, 8.252, 13.539], [0.274, 1.742, 6.129], [6.548, 3.283, 13.971], [6.184, 8.652, 13.917], [6.728, 1.001, 6.626], [0.624, 3.317, 6.373], [4.048, 0.816, 12.844], [7.582, 6.808, 10.017], [9.381, 0.591, 10.869], [6.477, 1.127, 8.254], [5.553, 0.392, 9.322], [3.592, 5.908, 17.134], [6.679, 0.117, 10.478], [2.592, 3.505, 10.048], [6.797, 8.0, 7.643], [1.044, 3.317, 9.491], [1.538, 8.068, 6.055], [9.853, 0.628, 8.323], [2.889, 5.972, 6.384], [6.051, 10.086, 6.202], [4.998, 8.541, 12.799], [1.009, 1.7, 9.848], [4.785, 4.361, 5.479], [2.58, 0.227, 13.239], [0.066, 4.008, 10.568], [5.727, 2.331, 15.035], [0.057, 0.407, 9.728], [9.567, 6.902, 5.835], [7.524, 2.28, 11.757], [7.797, 8.824, 13.558], [7.035, 6.655, 11.551], [9.976, 4.324, 5.803], [4.895, 9.647, 8.523], [7.15, 6.618, 8.436], [6.222, 2.207, 5.642], [1.875, 9.412, 15.357], [1.211, 7.024, 10.49], [7.487, 4.775, 5.37], [0.604, 3.731, 7.927], [3.409, 4.463, 6.362], [5.507, 8.925, 7.205], [6.265, 3.812, 5.928], [3.944, 2.697, 10.427], [4.782, 10.035, 12.135], [0.049, 7.833, 8.224], [9.04, 3.821, 13.257], [2.859, 7.511, 6.823], [8.081, 7.566, 12.467], [9.984, 9.557, 6.224], [7.891, 10.27, 12.782], [9.77, 0.587, 6.716], [8.862, 3.682, 22.616], [1.87, 8.933, 22.623], [7.113, 10.346, 23.102], [3.613, 1.287, 24.63], [7.122, 7.57, 20.844], [3.58, 0.851, 19.207], [1.83, 3.415, 20.434], [5.364, 2.434, 24.204], [3.624, 4.847, 20.856], [5.522, 4.724, 18.898], [3.618, 8.978, 24.581], [0.136, 0.78, 19.15], [5.428, 7.227, 18.942], [1.866, 6.211, 22.814], [7.116, 6.537, 24.626], [0.109, 4.822, 20.907], [7.114, 5.096, 23.1], [1.865, 3.683, 22.619], [5.399, 1.951, 19.027], [5.368, 3.68, 22.617], [3.614, 10.346, 23.105], [5.576, 9.963, 18.904], [8.864, 8.931, 22.62], [7.149, 6.133, 19.432], [0.116, 6.537, 24.628], [5.363, 0.959, 22.816], [7.115, 1.288, 24.626], [8.671, 2.115, 18.773], [0.052, 6.14, 19.162], [4.852, 1.188, 14.21], [8.864, 2.434, 24.201], [3.616, 3.729, 24.575], [7.107, 4.845, 20.985], [1.867, 7.682, 24.206], [1.865, 0.961, 22.815], [0.114, 1.289, 24.628], [3.617, 6.535, 24.626], [1.89, 2.016, 18.839], [8.805, 10.101, 19.018], [8.796, 4.825, 18.981], [0.115, 10.348, 23.104], [3.615, 5.096, 23.1], [8.881, 8.711, 20.501], [1.887, 7.241, 19.024], [5.343, 3.414, 20.478], [3.604, 6.147, 19.234], [3.727, 0.513, 17.177], [3.653, 7.589, 20.729], [4.714, 3.299, 15.83], [5.366, 7.683, 24.202], [1.865, 2.434, 24.204], [0.114, 8.979, 24.579], [5.374, 8.668, 20.493], [3.673, 10.097, 20.872], [7.145, 2.33, 20.832], [8.865, 0.958, 22.813], [1.851, 8.668, 20.496], [5.363, 8.931, 22.617], [7.109, 0.865, 19.445], [0.091, 10.084, 20.943], [5.366, 6.208, 22.811], [0.213, 6.251, 17.104], [7.112, 8.98, 24.576], [1.792, 4.725, 18.884], [7.115, 3.73, 24.578], [7.097, 10.092, 21.004], [0.112, 3.73, 24.575], [0.115, 5.098, 23.101], [8.866, 7.683, 24.205], [8.866, 6.21, 22.814], [0.06, 2.295, 20.558], [8.87, 3.476, 20.475], [8.893, 2.413, 16.557], [5.535, 5.174, 16.548], [0.076, 7.57, 20.68], [10.287, 8.598, 16.462], [5.468, 9.854, 16.565], [0.952, 8.554, 13.035], [10.45, 0.843, 17.055], [2.028, 1.15, 15.954], [6.733, 1.474, 16.022], [8.773, 7.33, 18.913], [0.225, 6.647, 12.318], [0.213, 2.774, 12.362], [3.574, 2.342, 20.694], [1.758, 4.82, 16.571], [8.682, 8.719, 14.849], [1.786, 10.014, 19.001]]}, "structure_after_r2SCAN": {"cell_angstrom": [10.5, 10.5, 30.0], "elements": "O O O O O O Si O Si Si Si O O O O O Si Si Si O O O O O O Si Si Si O O O Si O O O O Si O O O O Si O O O O Si Si O O Si Si O O Si O O O O O Si Si Si Si O O O Si O O O Si O O Hf O O Hf Hf Hf O O O Hf O O O O Hf O O O Hf O O Hf O O O O Hf O Hf O O Hf O O O O O O Hf Hf Hf O Hf Hf O O O Hf Hf O Hf O O O Hf O Hf O O O O O O O O Hf Hf O O Hf Pb Pb O Pb Pb O O Pb O O Pb Pb O Pb O O", "tags": "0100011001001011101011011001110111101000011011110111000011000001101010102222111211211221221221212221112212222111221111111222111212112121212222111111111111111111", "positions_angstrom": [[2.609, 7.785, 8.407], [7.076, 5.141, 11.968], [5.663, 5.964, 8.624], [4.306, 8.141, 6.459], [8.296, 1.01, 6.295], [5.577, 7.464, 11.773], [7.853, 0.74, 11.425], [8.242, 5.737, 7.619], [5.286, 4.387, 8.558], [7.53, 3.698, 12.67], [10.488, 8.053, 6.573], [6.395, 3.799, 7.548], [3.971, 2.296, 11.989], [2.153, 3.563, 5.839], [5.198, 3.711, 10.028], [0.982, 9.594, 9.831], [2.235, 9.309, 13.749], [8.825, 5.439, 6.132], [1.248, 8.045, 9.299], [3.838, 4.085, 7.896], [4.276, 1.294, 9.704], [3.63, 8.381, 13.554], [0.274, 1.742, 6.129], [6.496, 3.382, 13.876], [6.256, 8.696, 13.917], [6.728, 1.001, 6.626], [0.624, 3.317, 6.373], [4.087, 0.917, 12.841], [7.59, 6.855, 9.99], [9.404, 0.642, 10.854], [6.477, 1.127, 8.254], [5.561, 0.389, 9.325], [3.378, 6.435, 16.824], [6.712, 0.117, 10.455], [2.605, 3.518, 10.028], [6.797, 8.0, 7.643], [1.056, 3.312, 9.486], [1.538, 8.068, 6.055], [9.853, 0.628, 8.323], [2.889, 5.972, 6.384], [6.051, 10.086, 6.202], [5.055, 8.635, 12.816], [1.054, 1.692, 9.807], [4.785, 4.361, 5.479], [2.603, 0.31, 13.09], [0.069, 3.979, 10.565], [5.605, 2.595, 15.021], [0.079, 0.418, 9.718], [9.567, 6.902, 5.835], [7.538, 2.324, 11.709], [7.847, 8.871, 13.505], [7.044, 6.72, 11.522], [9.976, 4.324, 5.803], [4.895, 9.647, 8.523], [7.15, 6.618, 8.436], [6.222, 2.207, 5.642], [1.916, 9.683, 15.289], [1.192, 7.029, 10.502], [7.487, 4.775, 5.37], [0.604, 3.731, 7.927], [3.409, 4.463, 6.362], [5.507, 8.925, 7.205], [6.265, 3.812, 5.928], [3.956, 2.718, 10.415], [4.892, 10.149, 12.188], [0.049, 7.833, 8.224], [9.025, 3.84, 13.24], [2.859, 7.511, 6.823], [8.111, 7.638, 12.388], [9.984, 9.557, 6.224], [7.922, 10.338, 12.766], [9.77, 0.587, 6.716], [8.643, 4.416, 22.306], [1.65, 9.667, 22.313], [6.894, 11.08, 22.792], [3.394, 2.021, 24.32], [6.904, 8.284, 20.518], [3.353, 1.57, 18.944], [1.624, 4.112, 20.167], [5.145, 3.168, 23.894], [3.423, 5.571, 20.536], [5.337, 5.421, 18.585], [3.399, 9.712, 24.272], [-0.083, 1.509, 18.871], [5.199, 7.945, 18.599], [1.647, 6.945, 22.504], [6.896, 7.271, 24.316], [-0.11, 5.543, 20.611], [6.895, 5.83, 22.79], [1.646, 4.417, 22.309], [5.146, 2.662, 18.735], [5.148, 4.414, 22.307], [3.395, 11.08, 22.795], [5.356, 10.648, 18.622], [8.645, 9.664, 22.31], [6.936, 6.848, 19.115], [-0.103, 7.271, 24.318], [5.144, 1.693, 22.506], [6.896, 2.022, 24.316], [8.5, 2.827, 18.495], [-0.161, 6.821, 18.916], [4.796, 1.352, 14.241], [8.644, 3.168, 23.891], [3.397, 4.462, 24.266], [6.885, 5.569, 20.673], [1.648, 8.416, 23.896], [1.646, 1.694, 22.505], [-0.105, 2.022, 24.318], [3.397, 7.269, 24.316], [1.692, 2.74, 18.57], [8.603, 10.816, 18.698], [8.58, 5.534, 18.689], [-0.104, 11.081, 22.794], [3.396, 5.83, 22.79], [8.659, 9.446, 20.188], [1.666, 7.95, 18.699], [5.13, 4.122, 20.181], [3.38, 6.846, 18.909], [3.497, 1.089, 16.949], [3.435, 8.296, 20.404], [4.564, 3.666, 15.613], [5.146, 8.417, 23.892], [1.646, 3.167, 23.894], [-0.105, 9.713, 24.269], [5.155, 9.372, 20.207], [3.458, 10.807, 20.581], [6.926, 3.038, 20.484], [8.645, 1.692, 22.504], [1.632, 9.376, 20.194], [5.144, 9.665, 22.307], [6.885, 1.583, 19.069], [-0.14, 10.801, 20.639], [5.146, 6.942, 22.501], [0.015, 6.812, 16.827], [6.893, 9.713, 24.266], [1.577, 5.425, 18.619], [6.896, 4.464, 24.268], [6.882, 10.829, 20.669], [-0.107, 4.464, 24.265], [-0.105, 5.832, 22.791], [8.646, 8.417, 23.895], [8.646, 6.944, 22.504], [-0.15, 3.016, 20.286], [8.645, 4.179, 20.178], [8.704, 3.068, 16.264], [5.312, 5.632, 16.241], [-0.141, 8.285, 20.38], [10.233, 9.043, 16.384], [5.064, 10.142, 16.447], [1.02, 8.618, 13.013], [10.306, 1.604, 16.774], [1.842, 1.543, 15.635], [6.584, 1.85, 16.108], [8.576, 8.044, 18.601], [0.224, 6.727, 12.367], [0.182, 2.744, 12.354], [3.364, 3.055, 20.446], [1.534, 5.318, 16.351], [8.811, 8.692, 14.716], [1.559, 10.727, 18.723]]}, "run_times": ["melt and quench of 2 cells with the learned potential PET-MAD, 64 runs (160 atoms): 1,930 to 5,071 s each on 4 vCPUs (AMD EPYC, Intel Xeon).", "r²SCAN relaxation, 128 runs (160 atoms): 90 to 915 s each on 16 vCPUs (AMD EPYC, Intel Xeon).", "HSE06 single point, 4 runs (160 atoms): 415 to 471 s each on 16 vCPUs (AMD EPYC)."]}